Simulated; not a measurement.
{"formula": "BaYCuFeO5", "space_group": "P4mm", "property": "surface energy and band edges", "of": {"face": "(0 0 1)", "terminations": ["Cu, with 2 O at 0.18 Å beneath it as cut", "Ba, with O at 0.40 Å beneath it as cut"]}, "method": {"name": "r²SCAN+U (U = 2.5 eV on Fe) on a slab", "program": "dft"}, "notes": ["Those differ slightly, which adds to the error of any difference between the runs, and can by itself fail a check.", "The cut breaks 26.9 Ba–O (2.91 Å) and 6.7 Cu–O (2.40 Å) bonds per nm², for the two new faces together.", "The slab's two sides differ, so its energy and stress are their means, and any pair of numbers is in the order of the terminations.", "With a U, the d or f electrons at a face may have several states, and no other was sought.", "The slab is bare and stoichiometric. A learned potential (PET-OMat) chose its cut.", "The remaining notes are on the crystal's structure and ground state.", "r²SCAN+U can choose the wrong magnetic order, or give one to a crystal that really has none."], "caution": "Some of these results are doubtful; see the notes after them.", "structure": {"cell": {"a": 3.859, "c": 7.779}, "sites": [["Ba", "1a", 0, 0, 0], ["Y", "1a", 0, 0, 0.4674], ["Cu", "1b", 0.5, 0.5, 0.2576], ["Fe", "1b", 0.5, 0.5, 0.7111], ["O", "1b", 0.5, 0.5, 0.949], ["O", "2c", 0.5, 0, 0.2803], ["O", "2c", 0.5, 0, 0.644]], "relaxed_in": "r²SCAN+U (U = 2.5 eV on Fe)", "starting_structure": "a calculated one from the Materials Project", "slab": {"atoms": 54, "thickness_A": 23.3, "surface_cell": {"a": 5.46, "b": 5.46, "gamma": 90.0}}}, "values": {"mean_surface_energy_J_per_m2": null, "ionisation_energy_eV": null, "electron_affinity_eV": null}, "ground_state": {"method": "r²SCAN+U", "program": "dft", "energy_above_hull_meV_per_atom": 0, "magnetic_order": "antiferromagnetic"}, "notes_on_the_results": {"notes": ["As cut, the slab seems to have an electric field inside, from a polar cut or from charge that passes between its sides, and it wasn't relaxed. Another termination of this face needn't have one. Such a field tilts a slab's levels, and makes its energy depend on its thickness. So its figures are unreliable, and none is given as a value.", "The remaining notes are on the crystal's structure and ground state.", "The crystal has moments on Cu, which has no U, and in our tests on such compounds the gap in r²SCAN+U was typically a third of HSE06's."], "on_the_method": {"known_error": "None applies, since it gives no value."}}, "run_times": {"this_property": ["The learned potential PET-OMat, first guess at the structure, which DFT may not use (18 atoms): 12 s on 4 vCPUs (AMD EPYC).", "The learned potential PET-OMat, screening and relaxations of candidate slabs, 6 runs: from 53 s (at most 96 atoms, 1 face) to 3.3 min (at most 200 atoms, 4 faces) on 16 vCPUs, summing to 11 min.", "r²SCAN+U single point, 14 runs (spin-polarised): from 72 s (18 atoms, 208 k-points) to 24 min (144 atoms, 12 k-points, cell with vacuum) on 16 vCPUs, summing to 1.7 h.", "r²SCAN+U single point, 4 runs (spin-polarised, cell with vacuum): from 10 min (108 atoms, 49 k-points) to 41 min (144 atoms, 28 k-points) on 32 vCPUs (AMD EPYC), summing to 91 min.", "r²SCAN+U single point, 3 runs (18 atoms, spin-polarised): from 1.7 min (144 k-points) to 3.0 min (160 k-points) on 4 vCPUs (AMD EPYC), summing to 7.3 min.", "r²SCAN+U relaxation in a fixed cell, 3 runs (spin-polarised, cell with vacuum): from 5.7 min (90 atoms, 6 k-points, 7 steps) to 21 min (144 atoms, 15 k-points, 7 steps) on 16 vCPUs (AMD EPYC), summing to 35 min.", "HSE06 single point with band energies (18 atoms, 32 k-points, bands at 2 k-points, spin-polarised): 81 s on 16 vCPUs (AMD EPYC).", "r²SCAN+U single point with band energies, 2 runs (18 atoms, bands at 1 k-point, spin-polarised): 30 s (32 k-points) and 67 s (147 k-points) on 4 vCPUs (AMD EPYC).", "HSE06 single point, with its SCF unconverged (90 atoms, 6 k-points, spin-polarised, cell with vacuum): 54 min on 32 vCPUs (Intel Xeon).", "HSE06 single point (90 atoms, 6 k-points, spin-polarised, cell with vacuum): 6.3 h on 32 vCPUs (Intel Xeon).", "r²SCAN+U single point, 2 runs (spin-polarised, cell with vacuum): 59 min (90 atoms, 49 k-points) and 61 min (144 atoms, 12 k-points) on 32 vCPUs.", "r²SCAN+U single point, 2 runs (spin-polarised, cell with vacuum): 19 min (90 atoms, 16 k-points) and 37 min (54 atoms, 100 k-points) on 16 vCPUs (AMD EPYC).", "Together these used 399 vCPU-hours.", "These runs were for 6 cuts of its faces together."]}}